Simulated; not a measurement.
{"formula": "SrLaCuTe3", "space_group": "Cmcm", "property": "Bader charges", "method": {"name": "r²SCAN+rVV10, with Bader's analysis of the density", "program": "our DFT code", "known_error": "In our tests on over 100 crystals, our DFT code's and VASP's mean charges of an element differed by 0.01 e in the median, and by about 0.3 e at most, in perchlorates, where our DFT code's match a calculation with all the electrons."}, "notes": ["A Bader charge is not an oxidation state: in a salt it's usually smaller, and in an alloy it also counts how the atoms share the space.", "Our own script averages the atoms' charges, and gives any maximum of the density on a bond between two like atoms of a non-metal or metalloid to those atoms.", "The values leave out spin–orbit coupling.", "The remaining notes are on the crystal's structure and ground state.", "r²SCAN+rVV10 puts Cu's and Ag's filled d levels too high, so such a compound's gap is typically 0.6 to 1.1 eV too narrow, and can close.", "With spin–orbit coupling a gap in r²SCAN+rVV10 is usually too narrow, so it needn't be nearer the real one than the gap without."], "values": {"mean_charges_e": {"Sr": 1.5, "La": 1.71, "Cu": 0.14, "Te": -1.12}, "mean_basin_volumes_Å3": {"Sr": 20.9, "La": 22.7, "Cu": 16.9, "Te": 43.0}}, "structure": {"cell": {"a": 4.43, "b": 14.425, "c": 11.858}, "sites": [["Sr", "4c", 0, 0.2481, 0.25], ["La", "4a", 0, 0, 0], ["Cu", "4c", 0, 0.5302, 0.25], ["Te", "4c", 0, 0.9219, 0.25], ["Te", "8f", 0, 0.3545, 0.5773]], "relaxed_in": "r²SCAN+rVV10", "starting_structure": "a calculated one from the Open Quantum Materials Database"}, "ground_state": {"method": "r²SCAN+rVV10", "program": "our DFT code", "energy_above_hull_meV_per_atom": 39, "magnetic_order": "none"}, "run_times": {"this_property": ["Our DFT code, r²SCAN+rVV10 single point with Bader charges (12 atoms, 120 k-points): 41 s on 4 vCPUs (AMD EPYC)."]}}